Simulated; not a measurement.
{"formula": "Co2Si(P2O7)2", "space_group": "C2/c", "property": "lattice thermal conductivity", "of": {"temperature_K": 300}, "method": {"name": "the phonons' Boltzmann equation with three-phonon, four-phonon and isotope scattering but none by spins, and wave-like tunnelling between branches, on forces from r²SCAN+U", "program": "The DFT code, phono3py 4.13 and FourPhonon 1.3, with our own scripts for the force constants", "known_error": "Our test against measurement left out runs that failed such a check."}, "notes": ["The forces are those of the antiferromagnetic state that was calculated, at 0 K. Heat that the spins carry is left out, and so is their scattering of phonons. That scattering would lower the lattice's part, above all where the spins are disordered. In our test at 300 K, MnF₂, MnO and MnTe, and NiO and Fe₂O₃ with a U, came out at 0.7 to 1.4 times their measured conductivities, but Cr₂O₃ at 3.4 times.", "An element's sites are numbered in the order in which the structure lists them.", "Wavevectors q are in the reciprocal axes of the conventional cell.", "The remaining notes are on the crystal's structure and ground state.", "In our tests on oxides, the gap in r²SCAN with a U missed measured ones by 0.5 eV on average, and was about as often too wide as too narrow.", "r²SCAN+U can choose the wrong magnetic order, or give one to a crystal that really has none."], "caution": "Some of these results are doubtful; see the notes after them.", "structure": {"cell": {"a": 16.95, "b": 4.956, "c": 12.269, "beta": 103.25}, "sites": [["Co", "8f", 0.2466, 0.1489, 0.1305], ["Si", "4e", 0, 0.8418, 0.25], ["P", "8f", 0.1249, 0.3658, 0.6339], ["P", "8f", 0.1359, 0.1682, 0.414], ["O", "8f", 0.0445, 0.3488, 0.6762], ["O", "8f", 0.0644, 0.0321, 0.33], ["O", "8f", 0.094, 0.2194, 0.516], ["O", "8f", 0.1426, 0.3449, 0.1179], ["O", "8f", 0.1538, 0.4311, 0.3663], ["O", "8f", 0.1924, 0.1962, 0.7039], ["O", "8f", 0.2048, 0.0269, 0.953]], "relaxed_in": "r²SCAN+U (U = 2.3 eV on Co)", "starting_structure": "a measured one from the Crystallography Open Database"}, "values": {"conductivity_W_per_m_K": null}, "ground_state": {"method": "r²SCAN+U", "program": "dft", "energy_above_hull_meV_per_atom": 0, "magnetic_order": "antiferromagnetic"}, "notes_on_the_results": {"notes": ["Those differ slightly, which adds to the error of any difference between the runs, and can by itself fail a check.", "The conductivity isn't settled, since the mesh of phonons is too coarse for it.", "The solution itself came to 2.66 W/(m K), as a mean over directions. That and the figures below may be far off, and count as no values. The force constants were fitted to the forces in 70 randomly displaced supercells, with Born charges found by perturbation theory with PBEsol+U, on the crystal as relaxed in that, with a U of 3.32 eV on Co.", "By direction, the solution came to 2.74 W/(m K) along a, 2.75 along b and 2.63 along c, and its principal values are 2.30, 2.75 and 2.93. The lowest lies 34° from the normal to a and b. These values by direction aren't settled, since the mesh of phonons is too coarse for them.", "The heat capacity is 2.18 MJ/(m³ K). In displacements as large as classical thermal motion's, the cubic forces are 13% of the harmonic ones. The strongest bonds set that figure, which says little of a loosely held atom. Over all the modes, most of which carry little heat, the phonons' widths are on average 2.3% of their frequencies. Four-phonon collisions make 15% of the scattering of those that carry the heat.", "Half of the heat is carried by phonons below 58 cm⁻¹, and nine tenths below 255, in a spectrum that reaches 1304 and whose widest gap runs from 806 to 969. Half is carried by free paths of over 17 nm, in modes that hold 0.66% of the heat capacity. Half is carried by phonons that are faster than 2.9 km/s, and half by those that live longer than 5.5 ps. These medians follow whichever modes still carry the heat, so more scattering can raise them.", "By frequency, in steps of 50 cm⁻¹ from zero, the shares of the heat are 39, 33, 11, 4, 3, 2, 1, 1, 1 and 1%, with 5% above 500. By branch, counted from the lowest at each wavevector, the first 6 carry 21, 25, 17, 4, 3 and 2%, and the other 120 together 28%.", "These are the 8 modes with the largest shares of the heat on this mesh of 126 wavevectors, each with its number of equivalent wavevectors, its frequency, speed and lifetime, and their joint share: branch 3 at q = (1/3, 0, 0), ×2, 42 cm⁻¹, 5.9 km/s, 24 ps, 6.9%; branch 3 at q = (0, 1/7, 0), ×2, 55 cm⁻¹, 5.2 km/s, 11 ps, 4.2%; branch 1 at q = (1/3, 1/7, 0), ×4, 41 cm⁻¹, 3.2 km/s, 18 ps, 4.1%; branch 1 at q = (1/3, 0, 0), ×2, 26 cm⁻¹, 3.3 km/s, 30 ps, 2.7%; branch 2 at q = (1/3, 0, 0), ×2, 28 cm⁻¹, 4.0 km/s, 19 ps, 2.6%; branch 2 at q = (0, 0, 1/3), ×2, 39 cm⁻¹, 3.9 km/s, 13 ps, 2.6%; branch 2 at q = (0, 1/7, 0), ×2, 39 cm⁻¹, 3.7 km/s, 13 ps, 2.6%; branch 2 at q = (1/3, 1/7, 0), ×4, 43 cm⁻¹, 3.5 km/s, 9.3 ps, 2.5%. The modes nearest Γ also stand for the longer waves that the mesh misses, so their shares, and those of the lowest frequencies, depend on the mesh.", "It would be 14% higher without four-phonon scattering, the same with one isotope of each element, and the same by relaxation times. Tunnelling between modes gives 24% of it, or 0.64 W/(m K), which is left out of the shares of the heat above. Our own correction for the longest sound waves, which phono3py's mesh samples poorly, gives 13% of the conductivity. In grains of 100 nm, whose walls scatter every phonon, it is 2.20 W/(m K), or 83% as much. That includes 0.65 W/(m K) of tunnelling, which was calculated again with the walls' scattering added to the modes' widths. Of the heat in those grains, tunnelling aside, half is carried below 72 cm⁻¹ and nine tenths below 321, and the lowest three branches carry 54%. Tunnelling isn't calculated again for the mean values without four-phonon scattering and with one isotope of each element, but is held at 0.64 W/(m K).", "By the fitted force constants, the lowest optical mode at Γ is 55 cm⁻¹, with 60% of its kinetic energy on O (24% on O2 and 12% on O1), 22% on Co and 16% on P (12% on P1); and the lowest mode of the waves that double the cell, at the zone-boundary point q = (1, 0, 0), is 40 cm⁻¹, with 49% of its kinetic energy on O, 26% on P (13% on P1 and 12% on P2) and 25% on Co. A mode can be low because its atoms are heavy, so these shares needn't show which atom is held most loosely.", "A separate calculation of its harmonic spectrum, by frozen waves, found no imaginary mode at its own wavevectors."]}, "run_times": {"this_property": ["Drawing of randomly displaced supercells: 9 s on 4 vCPUs (AMD EPYC).", "r²SCAN+U single point, 73 runs (spin-polarised): from 29 s (126 atoms, 2 k-points) to 13 min (210 atoms, 3 k-points) on 16 vCPUs (AMD EPYC), summing to 2.9 h.", "r²SCAN+U single point, with its SCF unconverged (126 atoms, 4 k-points, spin-polarised): 15 min on 16 vCPUs (AMD EPYC).", "r²SCAN+U single point (126 atoms, 4 k-points, spin-polarised): 17 min on 32 vCPUs (AMD EPYC).", "PBEsol+U single point, 3 runs (42 atoms, spin-polarised): from 18 s (25 k-points) to 59 s (96 k-points) on 16 vCPUs (AMD EPYC), summing to 98 s.", "PBEsol+U search for the lowest filling of the orbitals (42 atoms, 9 k-points, spin-polarised, light settings): 2.1 min on 4 vCPUs (AMD EPYC).", "PBEsol+U relaxation (42 atoms, 25 k-points, spin-polarised, 8 steps): 39 s on 16 vCPUs (AMD EPYC).", "PBEsol+U single point with band energies, 2 runs (42 atoms, 96 k-points, spin-polarised): 92 s (bands at 91 k-points) and 1.8 min (bands at 107 k-points) on 16 vCPUs (AMD EPYC).", "PBEsol+U DFPT permittivity and Born charges with their ground state (42 atoms, 25 k-points, spin-polarised): 13 min on 16 vCPUs (AMD EPYC).", "phono3py and FourPhonon, phonon Boltzmann transport with three-phonon scattering and randomly sampled four-phonon processes, after a fit of force constants to given forces (42 atoms, 126 three-phonon q-points): 21 min on 16 vCPUs (AMD EPYC).", "Together these used 71 vCPU-hours."]}}